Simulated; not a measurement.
{"material": "amorphous Si₈₇Al₁₃ oxynitride with 61% N", "nominal_atomic_percent": {"Al": 5.24, "N": 36.43, "O": 23.29, "Si": 35.04}, "how_its_cells_were_made": "The learned potential PET-MAD-S 1.6 cooled 6 melts of about 103 atoms (starting temperature 3700 to 4200 K) at 82 to 92 K/ps, with its pressure corrected to DFT's, to 45% of their starting temperature, and then to 300 K in a few ps. VASP, in r²SCAN+rVV10 without spin, then relaxed each glass's atoms and volume at 0 K. Springs kept the hot anions from pairing. So fast a quench leaves more disorder than a real glass has, and the composition may really crystallise or unmix.", "cell": "Number 3 of 6. One cell's values scatter about the glass's.", "atoms_in_the_cell": {"Al": 5, "N": 37, "O": 24, "Si": 36}, "structure": {"method": "A learned potential's quench, last relaxed in r²SCAN+rVV10 by our DFT code.", "cubic_cell_side_angstrom": 10.567, "positions_angstrom": {"Al": [[4.7, 9.8, 2.79], [6.46, 3.03, 3.94], [9.62, 4.43, 5.01], [1.97, 5.06, 5.29], [9.46, 7.56, 1.57]], "N": [[8.81, 9.29, 1.57], [5.25, 2.19, 7.87], [5.46, 6.39, 0.17], [0.42, 7.68, 8.94], [0.77, 10.11, 7.33], [0.7, 7.79, 1.25], [1.4, 6.33, 4.15], [6.97, 6.59, 4.97], [4.42, 8.65, 1.4], [8.0, 2.65, 8.61], [2.86, 8.5, 7.86], [8.59, 8.74, 6.15], [5.81, 4.63, 3.43], [0.99, 3.19, 9.02], [6.81, 8.76, 10.5], [5.75, 0.21, 1.61], [3.78, 6.31, 2.62], [2.62, 0.86, 8.44], [10.12, 8.2, 3.51], [5.7, 2.29, 10.31], [4.59, 10.34, 9.59], [9.0, 0.82, 6.77], [3.13, 4.04, 4.29], [9.75, 3.62, 6.69], [8.67, 6.82, 0.01], [10.24, 5.18, 9.07], [8.01, 0.91, 0.2], [6.52, 0.17, 6.18], [5.14, 2.07, 4.84], [3.76, 10.52, 6.12], [5.46, 8.19, 6.75], [9.51, 6.18, 5.39], [2.18, 1.68, 5.42], [8.44, 4.3, 3.47], [3.82, 6.89, 5.35], [9.36, 3.35, 0.48], [0.47, 10.36, 2.77]], "O": [[7.4, 6.7, 2.17], [0.92, 1.3, 0.52], [0.64, 3.83, 4.54], [4.32, 6.19, 8.04], [2.85, 6.96, 10.53], [3.93, 3.74, 1.74], [3.61, 0.4, 3.39], [8.45, 10.56, 4.14], [6.22, 4.64, 8.86], [1.56, 4.96, 6.95], [3.72, 4.54, 9.81], [8.41, 6.7, 7.79], [3.08, 2.2, 10.32], [1.49, 4.27, 0.75], [10.18, 1.21, 9.1], [9.83, 2.04, 2.66], [0.9, 7.85, 6.1], [7.21, 2.47, 2.22], [2.04, 9.42, 10.18], [5.36, 8.96, 4.36], [1.81, 2.23, 2.74], [9.03, 9.61, 9.13], [7.27, 2.74, 5.98], [2.48, 8.58, 3.37]], "Si": [[8.61, 2.47, 7.02], [3.03, 3.75, 0.43], [8.15, 10.26, 5.77], [8.32, 7.12, 6.17], [6.37, 3.04, 8.92], [0.12, 7.2, 4.82], [3.96, 7.42, 7.09], [0.65, 1.32, 2.12], [7.03, 7.12, 0.47], [4.94, 5.5, 9.36], [5.51, 7.42, 5.18], [8.92, 2.05, 9.92], [2.86, 7.06, 3.86], [9.46, 6.69, 9.05], [9.81, 10.54, 8.0], [5.4, 9.61, 0.39], [8.24, 9.76, 0.05], [4.42, 1.5, 9.3], [9.4, 9.77, 3.08], [6.57, 1.48, 0.97], [0.37, 4.24, 7.77], [1.48, 7.87, 10.34], [1.5, 1.69, 9.59], [1.13, 8.43, 7.56], [2.18, 0.52, 6.73], [8.79, 3.17, 2.16], [0.21, 4.12, 10.27], [3.74, 1.11, 4.8], [5.24, 9.69, 6.02], [3.1, 9.78, 9.01], [1.89, 2.88, 4.21], [4.08, 7.06, 1.08], [5.91, 1.78, 6.32], [4.15, 4.66, 3.08], [1.03, 8.75, 2.62], [7.17, 5.63, 3.47]]}}, "density": {"method": "The volume that VASP's r²SCAN+rVV10 gave after the learned potential's quench.", "known_error": "It was 4% from the measured density (root mean square) in 45 oxide glasses and dense films.", "g_per_cm3": 2.88}, "thermal_conductivity": {"method": "Calculated by the harmonic theory of Allen and Feldman, in r²SCAN+rVV10 without spin, by our plane-wave PAW DFT code. That relaxed the cell's atoms again at its volume, to 0.003 eV/Å, and found its force constants by perturbation theory, at 500 eV and Γ. They were interpolated to 4×4×4 wavevectors, with the long-ranged forces of the Born charges. A mode's diffusivity sums its couplings to the others by the heat flux, and we gave that sum's delta function a Gaussian's standard deviation of 1.7 meV, which is four spacings of the lower half of the modes. The modes have Bose–Einstein statistics, and the structure is frozen at every temperature. Anharmonicity, the long free paths of sound waves, any electrons' heat and a film's interfaces are left out.", "known_error": "It usually reads low, and it failed its check on films. For about 55 bulk oxide glasses at room temperature, it gave a median 0.8 of the measured value, and 0.65 to 1.1 for eight in ten. About a quarter of those were measured as diffusivities, which we multiplied by our own heat capacities. For 19 oxide and nitride films the median was 0.8 too, but that range was 0.5 to 1.6, and it predicted the changes between one laboratory's films no better than assuming none. In–Zn and In–Ga–Zn oxides read 0.45 to 0.75, and no oxide of Hf or Zr could be checked. Other temperatures are nearly unchecked, and the cold values can be much lower still, as Si₃N₄'s was at 100 K.", "cautions": ["Some of these results are doubtful; see the notes after them."], "at_300_k_w_per_m_k": 1.27, "along_x_y_and_z_at_300_k_w_per_m_k": [1.27, 1.22, 1.32], "by_temperature_w_per_m_k": {"100 K": 0.479, "150 K": 0.765, "200 K": 0.983, "250 K": 1.15, "300 K": 1.27, "400 K": 1.44, "500 K": 1.54, "600 K": 1.6}, "notes_on_the_results": {"cautions": ["In this cell, halving or doubling the Gaussian changes the value at 100 K by 12%."]}}, "dielectric_response": {"method": "Perturbation theory in r²SCAN+rVV10 by our DFT code, on a shifted 2×2×2 mesh, with the ions' part from the harmonic modes at Γ. One soft mode can dominate that part in a cell.", "known_error": "These weren't themselves checked against measurements. In 356 oxide cells both constants were a median 2% above those of a method in VASP, whose static constant erred by about 25% against measured oxides. That one was 1.6 to 1.8 times too high for five of nine films with much La or Zr, and only 0.4 to 0.6 of the four highest measured constants, those of Nb₂O₅, SrTa₂O₆, LaLuO₃ and a bismuth borate.", "electronic_dielectric_constant": 3.4, "static_dielectric_constant": 7.44, "mean_born_charges_e": {"Al": 2.82, "N": -2.28, "O": -1.97, "Si": 3.27}}, "run_times": ["r²SCAN+rVV10 relaxation, perturbation theory with a field and Allen–Feldman sums in our DFT code (102 atoms): 388 s on 16 vCPUs (AMD EPYC)."]}